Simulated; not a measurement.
{"formula": "CsNaMg2P2", "space_group": "P4mm", "property": "relaxed structure and formation energy", "method": {"name": "r²SCAN+rVV10", "program": "dft"}, "notes": ["A learned potential took the relaxation's first steps, and DFT finished it. No distortion of lower symmetry was looked for, except any that an order of spins or orbitals brings, so the crystal may be unstable against one.", "The hull is built from a list of measured and predicted phases of these elements, in the same method. Most of those were relaxed by a learned potential and then loosely by DFT, which in a few left the potential's cell as it was.", "A label such as P1 counts that element's sites, in the structure's order.", "The formation energy is relative to bcc Cs, bcc Na, hcp Mg and black P (measured enthalpies usually start from red P or else from white P, which lies higher).", "Our list of phases has no other structure of this formula, so none was compared.", "The gap in r²SCAN+rVV10 is typically 20 to 30% too narrow, by our tests."], "values": {"formation_energy_eV_per_atom": -0.743, "energy_above_hull_meV_per_atom": 46, "cohesive_energy_eV_per_atom": 2.85, "band_gap_eV": 1.52, "gap_is_direct": false, "least_direct_gap_eV": 1.6, "density_g_per_cm3": 2.76, "volume_Å3_per_atom": 26.72, "magnetic_order": "none", "dimensions_of_bonding": 3, "is_polar": true, "nearest_neighbours_Å": {"Mg–P": 2.57, "Na–Mg": 3.18, "Cs–P": 3.6}, "neighbours": {"Cs": "5 P (4 at 3.60 and 1 at 3.70 Å) [distorted CsP₅ square pyramid]", "Na": "4 Mg at 3.18 Å and 4 P at 3.19 Å [1 more P at 3.67 Å]", "Mg": "4 P (2 at 2.57 and 2 at 2.65 Å), 4 Mg at 3.08 Å and 2 Na at 3.18 Å [MgP₄ tetrahedron, angles 108 to 116°]", "P1": "4 Mg at 2.65 Å, 4 Na at 3.19 Å and 1 Cs at 3.70 Å", "P2": "4 Mg at 2.57 Å and 4 Cs at 3.60 Å [PMg₄Cs₄ square antiprism]"}, "shortest_distances_of_other_pairs_Å": {"Cs–Mg": 3.89}, "lowest_mixture_of_other_formulas": [{"formula": "CsMgP", "space_group": "P4/nmm", "share_of_atoms": 0.5, "formation_energy_eV_per_atom": -0.815, "structure_is_by_analogy": true}, {"formula": "NaMgP", "space_group": "P4/nmm", "share_of_atoms": 0.5, "formation_energy_eV_per_atom": -0.762, "structure_is_from": "our own calculations"}], "energy_above_that_mixture_meV_per_atom": 46}, "structure": {"cell": {"a": 4.361, "c": 8.429}, "sites": [["Cs", "1a", 0, 0, 0], ["Na", "1b", 0.5, 0.5, 0.3439], ["Mg", "2c", 0.5, 0, 0.618], ["P", "1a", 0, 0, 0.4385], ["P", "1b", 0.5, 0.5, 0.7788]], "relaxed_in": "r²SCAN+rVV10", "before_relaxation": {"source": "a calculated one from the Open Quantum Materials Database", "space_group": "P4mm", "cell": {"a": 4.385, "c": 8.405}, "sites": [["Cs", "1a", 0, 0, 0], ["Na", "1b", 0.5, 0.5, 0.3418], ["Mg", "2c", 0.5, 0, 0.6183], ["P", "1a", 0, 0, 0.437], ["P", "1b", 0.5, 0.5, 0.781]]}}, "notes_on_the_results": {"notes": ["Through its 4 P, Na shares edges with 4 Na and 4 Mg, and corners with 4 Na (Na–P–Na 151°) and 8 Mg. Through its 4 P, Mg shares edges with 2 Na and 4 Mg, and corners with 4 Na and 4 Mg (Mg–P–Mg 110 to 116°). That count leaves out Cs.", "No moments survive from a start with parallel spins.", "The band gap is indirect, from Z to Γ. The least direct gap lies at Γ."], "on_the_method": {"known_error": "On compounds with a large volume per atom in our tests, it missed measured formation enthalpies by 0.06 eV per atom and volumes by 1.7% on average. Its competing phases and elements may have used any of our builds. Put on one zero, their energies agreed within 0.13 meV per atom in nine of ten, but about one magnetic run in fifty ended in another state."}}, "run_times": {"relaxation_and_ground_state": ["The learned potential PET-MAD, first guess at the structure, which DFT may not use (6 atoms): 13 s on 4 vCPUs (Intel Xeon).", "r²SCAN+rVV10 single point, 2 runs (6 atoms): 9 s (216 k-points) and 12 s (64 k-points, spin-polarised) on 4 vCPUs (Intel Xeon).", "r²SCAN+rVV10 relaxation (6 atoms, 64 k-points, 5 steps): 10 s on 4 vCPUs (Intel Xeon).", "r²SCAN+rVV10 single point with band energies, 2 runs (6 atoms, 64 k-points): 10 s (bands at 12 k-points) and 16 s (bands at 64 k-points) on 4 vCPUs (Intel Xeon).", "Together these used 4.7 vCPU-minutes."]}}